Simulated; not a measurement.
{"formula": "CaMg6VO8", "space_group": "P4/mmm", "property": "altermagnetism and spin splitting", "method": {"name": "r²SCAN+U (U = 1 eV on V)", "program": "dft", "known_error": "Its classing of a given order agreed with a second analysis for all 137 antiferromagnets in our tests, so it is as sure as the calculated order and structure."}, "notes": ["In the calculated order, spins are opposed in all of the V–V pairs at 4.33 Å and in none at 6.12 Å. The real crystal's pattern can be another.", "The remaining notes are on the crystal's structure and ground state.", "In our tests on oxides, the gap in r²SCAN with a U missed measured ones by 0.5 eV on average, and was about as often too wide as too narrow.", "r²SCAN+U can choose the wrong magnetic order, or give one to a crystal that really has none."], "caution": "The crystal's structure or ground state is in some doubt; see the notes after the results.", "values": {"is_altermagnet": false, "largest_spin_moment_within_a_sphere_μB": 2.22}, "structure": {"cell": {"a": 4.327, "c": 8.589}, "sites": [["Ca", "1a", 0, 0, 0], ["Mg", "1b", 0, 0, 0.5], ["Mg", "1d", 0.5, 0.5, 0.5], ["Mg", "4i", 0, 0.5, 0.2574], ["V", "1c", 0.5, 0.5, 0], ["O", "2e", 0, 0.5, 0.5], ["O", "2f", 0, 0.5, 0], ["O", "2g", 0, 0, 0.2651], ["O", "2h", 0.5, 0.5, 0.2552]], "relaxed_in": "r²SCAN+U (U = 1 eV on V)", "starting_structure": "a calculated one from the Materials Project"}, "ground_state": {"method": "r²SCAN+U", "program": "dft", "energy_above_hull_meV_per_atom": 77, "magnetic_order": "antiferromagnetic"}, "notes_on_the_results": {"notes": ["It isn't an altermagnet, since a translation takes one spin's atoms to the other's, which makes the two spins' bands the same at every k-point. None of the orders that were searched is one.", "The remaining notes are on the crystal's structure and ground state.", "Learned potentials relaxed some other structures of this formula and put them higher, and DFT didn't calculate them, so one may still be lower.", "The lowest calculated mixture of competing phases rests on the fitted energy of V, with which that metal's compounds are usually off by 0.1 eV for each of its atoms, and seldom by over 0.3. Alloys and other metal-rich compounds of V are left out in r²SCAN+U, and one of them might lower the mixture."]}}